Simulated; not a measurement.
{"formula": "BaGa2B2O7", "space_group": "Cmcm", "property": "surface energy and band edges", "of": {"face": "(1 1 0)", "termination": "O, with GaO2 at 0.27 Å beneath it as cut"}, "method": {"name": "r²SCAN on a slab, with HSE06 for the band edges that are marked so", "program": "dft", "known_error": "In our tests on ten faces, ionisation energies were on average 0.4 eV off in HSE06 and 0.8 in r²SCAN, and up to 1.1 and 1.7 too low (MgO), and seven faces' affinities 0.3 and 0.4 eV off on average, and up to 0.9 and 1.2; the surface energy is untested."}, "notes": ["The band edges are the crystal's own, and leave out the face's states in the gap.", "The cut breaks 9.4 Ba–O (2.73 Å) and 4.7 Ga–O (1.84 Å) bonds per nm², for the two new faces together.", "The slab is bare and stoichiometric. A learned potential (PET-OMat) chose its cut and starting positions, from which r²SCAN relaxed it, with its middle held. A reconstruction may have been missed.", "The remaining notes are on the crystal's structure and ground state.", "The gap in r²SCAN is typically 20 to 30% too narrow, by our tests."], "caution": "Some of these results are doubtful; see the notes after them.", "values": {"surface_energy_J_per_m2": 0.91, "ionisation_energy_eV": 6.87, "electron_affinity_eV": 2.01, "ionisation_energy_hse06_eV": 7.68, "electron_affinity_hse06_eV": 1.64, "gap_at_face_eV": 4.5, "filled_surface_states_above_valence_top_eV": 0.37, "tensile_surface_stress_averaged_over_directions_N_per_m": 0.9, "outer_atoms_move_out_from_slab_middle_A": {"O": -0.14}}, "structure": {"cell": {"a": 11.707, "b": 8.73, "c": 5.81}, "sites": [["Ba", "4c", 0, 0.195, 0.25], ["Ga", "8g", 0.2085, 0.9191, 0.25], ["B", "8g", 0.1114, 0.6067, 0.25], ["O", "4c", 0, 0.6662, 0.25], ["O", "8e", 0.1336, 0, 0], ["O", "8g", 0.1336, 0.4531, 0.25], ["O", "8g", 0.1989, 0.7082, 0.25]], "relaxed_in": "r²SCAN", "starting_structure": "a measured one from the Crystallography Open Database", "slab": {"atoms": 144, "thickness_A": 21.0, "surface_cell": {"a": 5.81, "b": 14.6, "gamma": 90.0}}}, "ground_state": {"method": "r²SCAN", "program": "dft", "energy_above_hull_meV_per_atom": 0, "magnetic_order": "none"}, "notes_on_the_results": {"notes": ["Relaxing doubles the face's cell.", "It moves O atoms by up to 1.3 Å, so the values are of a face that has rearranged, and may no longer end as it was cut.", "The surface stress isn't converged with thickness: a thinner slab gives 0.5 N/m."]}, "run_times": {"this_property": ["The learned potential PET-OMat, first guess at the structure, which DFT may not use (24 atoms): 12 s on 4 vCPUs (AMD EPYC).", "The learned potential PET-OMat, screening and relaxations of candidate slabs, 3 runs (at most 128 atoms): from 3.2 min (1 face) to 15 min (14 faces) on 16 vCPUs, summing to 26 min.", "r²SCAN relaxation in a fixed cell, 6 runs (6 k-points, cell with vacuum): from 30 s (48 atoms, 9 steps) to 2.5 min (144 atoms, 7 steps) on 16 vCPUs, summing to 7.9 min.", "r²SCAN single point (96 atoms, 8 k-points, cell with vacuum): 4 s on one H100 GPU.", "r²SCAN single point, 9 runs: from 10 s (48 atoms, 6 k-points, cell with vacuum) to 2.0 min (144 atoms, 8 k-points, cell with vacuum) on 16 vCPUs, summing to 5.8 min.", "r²SCAN single point, 2 runs (24 atoms): 10 s (54 k-points) and 21 s (60 k-points) on 4 vCPUs (Intel Xeon 6975P-C).", "r²SCAN single point with band energies, 3 runs (cell with vacuum): from 68 s (72 atoms, 12 k-points, bands at 29 k-points) to 6.7 min (144 atoms, 8 k-points, bands at 22 k-points) on 16 vCPUs (AMD EPYC), summing to 10 min.", "r²SCAN single point with band energies (24 atoms, 36 k-points, bands at 1 k-point): 10 s on 4 vCPUs (AMD EPYC).", "HSE06 single point with band energies (24 atoms, 36 k-points, bands at 1 k-point): 31 s on 16 vCPUs (AMD EPYC).", "HSE06 single point, 3 runs (cell with vacuum): from 16 min (48 atoms, 6 k-points) to 98 min (72 atoms, 4 k-points) on 16 vCPUs (AMD EPYC), summing to 2.4 h.", "Together these used 52 vCPU-hours and 4 s of an H100.", "These runs were for 3 cuts of its faces together."]}}